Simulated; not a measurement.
{"formula": "Ba5Bi5O13", "space_group": "C2", "property": "spin–orbit splittings at the band edges", "method": {"name": "r²SCAN with spin–orbit coupling", "program": "dft", "known_error": "In our tests on 11 semiconductors with no atom heavier than tellurium, r²SCAN's split-off energies were typically 5% under the measured ones (in Carrier and Wei, arXiv:cond-mat/0403409), while its gaps are usually too narrow, and its spin splittings have had only one test against measurement (Sakano et al., arXiv:1205.3005)."}, "notes": ["The bands, and so the gap, were made self-consistent with spin–orbit coupling, with no atom moved.", "The ground state's gap with the coupling is from another run, whose band edges were sought in another way.", "Coordinates of k are in the reciprocal axes of the conventional cell."], "caution": "Some of these results are doubtful; see the notes after them.", "values": {"r²SCAN_gap_without_the_coupling_eV": 0.64, "r²SCAN_gap_with_the_coupling_eV": 0.56, "valence_top_at": "near k = (0.13, 0, −0.44)", "conduction_bottom_at": "near k = (0.17, 0, 0.42)", "valence_spin_splitting_meV": 91, "valence_spin_splitting_coefficient_α_eV_Å": 0.82, "conduction_spin_splitting_meV": 110, "conduction_spin_splitting_coefficient_α_eV_Å": 1.0}, "structure": {"cell": {"a": 11.178, "b": 5.965, "c": 25.752, "beta": 101.39}, "sites": [["Ba", "4c", 0.0749, 0, 0.1492], ["Ba", "4c", 0.0407, 0.5962, 0.6512], ["Ba", "4c", 0.1573, 0.1412, 0.4541], ["Ba", "4c", 0.148, 0.4428, 0.9593], ["Ba", "4c", 0.221, 0.0389, 0.7501], ["Bi", "2a", 0, 0.9656, 0], ["Bi", "2b", 0, 0.6395, 0.5], ["Bi", "4c", 0.1181, 0.0607, 0.3006], ["Bi", "4c", 0.0742, 0.5214, 0.8011], ["Bi", "4c", 0.2267, 0.4703, 0.1059], ["Bi", "4c", 0.1904, 0.1181, 0.6029], ["O", "4c", 0.0004, 0.323, 0.2656], ["O", "4c", 0.0133, 0.813, 0.7442], ["O", "4c", 0.0886, 0.5384, 0.1684], ["O", "4c", 0.0294, 0.1355, 0.6325], ["O", "4c", 0.1612, 0.9429, 0.9547], ["O", "4c", 0.1074, 0.655, 0.4423], ["O", "4c", 0.1223, 0.4063, 0.5426], ["O", "4c", 0.0771, 0.2446, 0.0509], ["O", "4c", 0.1262, 0.9047, 0.539], ["O", "4c", 0.1487, 0.7511, 0.0683], ["O", "4c", 0.2485, 0.3325, 0.3442], ["O", "4c", 0.1336, 0.192, 0.8437], ["O", "4c", 0.2306, 0.0484, 0.2433]], "relaxed_in": "r²SCAN", "starting_structure": "a calculated one from the Alexandria database"}, "ground_state": {"method": "r²SCAN", "program": "dft", "energy_above_hull_meV_per_atom": 57, "magnetic_order": "none"}, "notes_on_the_results": {"notes": ["r²SCAN's gap with the coupling, 0.56 eV, is well under HSE06's with spin–orbit coupling, 0.97, which can make the spin splittings many times too large.", "Without the coupling, neither edge is a threefold level that lies clear of the other bands, so no split-off energy is given.", "Spins at the valence edge: the band's two branches lie 91 meV apart. The edge lies 0.076 Å⁻¹ from the zone-boundary point k = (0, 0, 0.5), where time reversal makes them meet, and 37 meV higher than the band there. Near that point they part by 2αk, with a linear coefficient α of 0.82 eV Å along [2 0 1], 0.40 along [3 0 −1], and 0.13 at right angles to both. The spins mix Rashba's pattern with a radial one. Their component along any one axis makes up at most 79% of their squared length, with each direction of k weighted by its splitting squared. Rashba's pattern makes up 50% of the spins' squared length, with the same weights.", "Spins at the conduction edge: the band's two branches lie 113 meV apart. The edge lies 0.094 Å⁻¹ from the zone-boundary point k = (0, 0, 0.5), where time reversal makes them meet, and 30 meV lower than the band there. Near that point they part by 2αk, with a linear coefficient α of 1.03 eV Å roughly along [2 0 1], 0.41 along [0 1 0], and 0.15 at right angles to both. The edge's offset is partly in a direction with less splitting, and parts the levels only as 0.057 Å⁻¹ would at the largest α. The spins mix Rashba's pattern with a radial one. Their component along any one axis makes up at most 85% of their squared length, with each direction of k weighted by its splitting squared. Rashba's pattern makes up 16% of the spins' squared length, with the same weights.", "The remaining notes are on the crystal's structure and ground state.", "The crystal's relaxation moved far from the starting structure.", "The ground state's band edges weren't searched for again with spin–orbit coupling, so its gap with that may be too wide.", "At its size, the gap in r²SCAN is typically 20 to 40% too narrow, by our tests, and can be under half the real one."]}, "run_times": {"this_property": ["r²SCAN+SOC single point with band energies (46 atoms, 25 k-points, with a search for the band edges over many further k-points): 6.9 min on 16 vCPUs (AMD EPYC)."]}}